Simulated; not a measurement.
{"material": "anatase TiO₂ with 2 In for Ti and 1 W for Ti in 16 formula units, in the lowest arrangement found, stress-free", "wanted": "its permittivity, soft modes and gap, as a capacitor's dielectric", "series": ["anatase TiO₂ with 2 In for Ti in 16 formula units, made neutral, in the lowest arrangement found, stress-free: what makes it neutral changes", "anatase TiO₂ with n times 2 In for Ti and 1 W for Ti, in the lowest arrangement found, stress-free: the share changes", "anatase TiO₂ with 2 M for Ti and 1 W for Ti in 16 formula units, in the lowest arrangement found, stress-free: M changes", "anatase TiO₂ with 2 In for Ti and 1 M for Ti in 16 formula units, in the lowest arrangement found, stress-free: M changes"], "method": "Plane-wave PAW DFT in VASP 6.6.1 (a patched build, r10), at 0 K and without spin, in a neutral periodic cell, Ti₁₃In₂WO₃₂. It has a cutoff of 600 eV, mostly the GW potentials, a correction for Pulay stress, and 4 k-points, moved a quarter of a step off Γ. The learned potential PET-MAD relaxed all 23 distinct arrangements of the added and missing atoms. It then searched for distortions from 197 shaken starts, and PBEsol relaxed its lowest 3 minima and went on from the lowest. The arrangements had two searches, of which the second and longer favoured symmetric ones, and replaced the first only if PBEsol put it 3 meV per formula unit lower. As the cell repeats, its added In and W atoms form endless sheets of sites under 4 Å apart. Each functional relaxed the atoms and the lattice itself, and went on downhill wherever a vibration at Γ was unstable, alone or with a strain, whose stiffness was taken from the learned potential. So only distortions with this cell's period were tried. Force constants are by central differences: along all 141 directions in PBEsol, and along the soft and polar ones (22 in r²SCAN+rVV10 and 27 in the LDA) in the others, with PBEsol's between the rest. Optical permittivities and Born charges are by perturbation theory, which VASP doesn't have for meta-GGAs. So each permittivity that is labelled r²SCAN+rVV10 has that functional's structure and forces, but PBEsol's optical part and Born charges on that structure. For fields of 1 MV/cm, the atoms are relaxed at fixed strain under the field's forces on their zero-field Born charges, with the symmetry that the field leaves. Gaps are on a finer mesh through Γ. A hybrid's is for the r²SCAN+rVV10 structure, as PBEsol's gap there plus the hybrid's change from it on a coarse mesh. The dielectric-dependent hybrid is PBE0 with its share of exact exchange set to 1 over PBEsol's mean optical permittivity there.", "definitions": "Permittivities are relative and at fixed strain, for one domain with classical ions at 0 K, and have no part from moving walls, hopping defects or carriers. a, b and c are the conventional axes of the ideal anatase structure, as this cell deforms them. Where it shears them, values along a, b and c are along the three perpendicular directions that lie nearest to them. A mean is a third of the trace. A numerical range is for every force constant being 0.1 eV/Å² stiffer or softer, and a permittivity is given as over a value where a direction that carries a dipole is too flat to resolve. The permittivity between two fields is the change in electric displacement over the change in field, each applied to the relaxed cell. An axis's soft mode is the lowest transverse vibration that gives at least a tenth of the ions' permittivity along it, or else the one that gives most. Where several give about a tenth, a slight change in the forces can change which that is. A negative frequency is an imaginary one. A polar distortion is one that allows a polarisation which the ions on their ideal sites wouldn't, and may be only a dopant's off-centring. Shifts are from the nearest ideal sites, less the anions' mean shift. Their polarisation has no part from the electrons, and includes that of the atoms that move around a dopant or vacancy, which isn't ferroelectricity. Space groups hold within 0.012 Å, and coordinations are Hoppe's effective ones. A cell's framework is the bonds of the cations on Ti's sites, up to 1.3 times each one's mean length. The cell counts as its phase while it keeps most of the ideal framework's bonds, gains few others, and keeps roughly its shape, so it may be tilted, distorted, or rebuilt around a dopant.", "known_errors": ["Against measurements, where the first method is judged by marks that were set beforehand. In these checks alone, a cell with any polar distortion counts as having a 1/ε of 0, since none of the measured crystals is ferroelectric.", "1/ε of rutile, anatase, SnO₂ and GeO₂ at room temperature, in r²SCAN+rVV10, PBEsol and the LDA: 7 values are off by a mean 27%, 31% and 21%, or with signs −23%, −31% and −19% (mark 20%). That misses.", "1/ε of rutile, titanates and BaZrO₃ under 50 K, in r²SCAN+rVV10, PBEsol and the LDA: 6 values are off by a mean 32%, 49% and 31%, or with signs −27%, −49% and −2.7% (mark 20%). That misses.", "1/ε between undoped oxides or their axes, in r²SCAN+rVV10, PBEsol and the LDA: 20 changes are off by 23%, 24% and 26% of their mean size (mark 50%); the sign is right in 20, 20 and 20 of 20 (mark 80%). That passes. Scored again afterwards, with each polar cell's own permittivity: 20 changes are off by 24%, 26% and 26% of their mean size; the sign is right in 20, 19 and 20 of 20.", "1/ε with doping or alloying, in rutile, perovskites and MgO, where Al in rutile has only a sign, in r²SCAN+rVV10, PBEsol and the LDA: 7 changes are off by 132%, 122% and 136% of their mean size (mark 50%); the sign is right in 8, 5 and 7 of 10 (mark 80%). That misses. Scored again afterwards, with each polar cell's own permittivity: 7 changes are off by 62%, 72% and 63% of their mean size; the sign is right in 8, 6 and 7 of 10.", "SrTiO₃'s permittivity between ±1 MV/cm at room temperature, from a fit that is probably extrapolated, and which of two directions in rutile a field lowers more, in r²SCAN+rVV10, PBEsol and the LDA: 1 value is off by 39%, 54% and 17%, or with signs 39%, 54% and 17% (mark 30%); the sign is right in 1, 1 and 1 of 1 (mark 100%). That misses.", "Undoped oxides' soft modes at room temperature, in r²SCAN+rVV10, PBEsol and the LDA: 11 values are off by a mean 17%, 27% and 15%, or with signs −14%, −27% and −9% (mark 15%). That misses.", "Undoped oxides' lattice constants at room temperature, in r²SCAN+rVV10, PBEsol and the LDA: 12 values are off by a mean 0.2%, 0.3% and 1.2%, or with signs −0.2%, −0.3% and −1.2% (mark 0.5%). That passes.", "Undoped oxides' optical permittivity, which for the first method is PBEsol's on its structure, in r²SCAN+rVV10, PBEsol and the LDA: 7 values are off by a mean 15%, 16% and 15%, or with signs 15%, 16% and 15% (mark 10%). That misses.", "Undoped oxides' gaps, mostly optical ones, in HSE06, the dielectric-dependent hybrid, r²SCAN+rVV10, PBEsol and the LDA: 18 values are off by a mean 8%, 6%, 29%, 42% and 40%, or with signs −2.6%, 3.0%, −29%, −42% and −40% (mark 10%); 11 changes are off by 38%, 20%, 38%, 48% and 43% of their mean size (mark 50%); the sign is right in 10, 11, 10, 9 and 10 of 11 (mark 80%). That passes.", "A ferroelectric cell's permittivity is that of one frozen domain. So a dopant or strain that makes it more polar can lower it here, and yet raise it at room temperature, by bringing the Curie point nearer. No such permittivity has a check against measurements.", "A finer k-mesh moved a soft mode's force constant by up to 0.1 eV/Å² in rutile, anatase and SrTiO₃, which is about 3% of a permittivity of 100, and 30% of one of 1,000. Equivalent axes can differ by as much. Four cases were repeated whole on finer meshes, which moved their gaps by under 1%.", "In the first 63 repeats in Quantum ESPRESSO, with other potentials, PBEsol's 1/ε differed by a median 3%. Soft crystals differed more: KTaO₃'s permittivity was about 330 here and 2,500 there, and BaO's 109 and 75.", "A doped cell is one arrangement, and not an average over them. So the arrangement, and the cell's shape, can decide the sign of a change, and of a trend with the share.", "The learned potential slightly favours polar forms. Of the first 135 cells that were searched again from another seed, two ended lower, by 1 and 4 meV per formula unit. "], "doubts": ["Some of these results are doubtful; see the notes after them."], "static_permittivity_along_a_b_c": {"r²SCAN+rVV10": [54.8, 54.8, 24.1], "PBEsol": [55.6, 55.6, 25.2], "LDA": [88.3, 88.3, 23.1]}, "mean_static_permittivity": {"r²SCAN+rVV10": 44.6, "PBEsol": 45.5, "LDA": 66.6}, "principal_static_permittivities": {"r²SCAN+rVV10": [23.0, 53.3, 57.4], "PBEsol": [24.1, 54.4, 58.0], "LDA": [22.1, 85.0, 92.7]}, "optical_permittivity_along_a_b_c": {"PBEsol on the r²SCAN+rVV10 structure": [6.33, 6.33, 5.81], "PBEsol": [6.3, 6.3, 5.81], "LDA": [6.4, 6.4, 5.83]}, "along b (the most polarisable axis in PBEsol)": {"static_permittivity's_numerical_range": {"r²SCAN+rVV10": [53.6, 56.1], "PBEsol": [54.4, 57.1], "LDA": [80.4, 101]}, "permittivity_between_fields_of_±1_MV_per_cm": {"r²SCAN+rVV10": 78.3, "PBEsol": 84.2, "LDA": 69.5}, "polarisation_gained_in_each_field_uC_per_cm2": {"r²SCAN+rVV10": [9.3, 4.39], "PBEsol": [10.16, 4.57], "LDA": [7.42, 4.72]}, "energy_stored_in_each_field_J_per_cm3": {"r²SCAN+rVV10": [2.38, 2.15], "PBEsol": [2.42, 2.25], "LDA": [2.26, 2.15]}}, "soft_mode_along_a_b_c_per_cm": {"r²SCAN+rVV10": [243, 243, 324], "PBEsol": [234, 234, 317], "LDA": [45, 45, 334]}, "its_share_of_the_ions'_permittivity": {"r²SCAN+rVV10": [0.21, 0.21, 0.3], "PBEsol": [0.24, 0.24, 0.3], "LDA": [0.16, 0.16, 0.24]}, "the_cell's_lowest_and_highest_optical_vibration_per_cm": {"PBEsol": [54, 885]}, "gap_eV": {"r²SCAN+rVV10": 2.51, "PBEsol": 2.13, "LDA": 2.09, "HSE06": 3.66, "dielectric-dependent hybrid": 3.59}, "dielectric-dependent_hybrid's_share_of_exact_exchange": 0.163, "space_group": {"r²SCAN+rVV10": "C2, with a polar distortion", "PBEsol": "C2, with a polar distortion", "LDA": "C2, with a polar distortion"}, "a_b_c_A": {"r²SCAN+rVV10": [3.808, 3.808, 9.765], "PBEsol": [3.804, 3.804, 9.806], "LDA": [3.771, 3.771, 9.731]}, "angles_deg": {"r²SCAN+rVV10": [89.9, 89.9, 90.0], "PBEsol": [89.9, 89.9, 90.0], "LDA": [89.9, 89.9, 90.0]}, "volume_per_formula_unit_A3": {"r²SCAN+rVV10": 35.4, "PBEsol": 35.47, "LDA": 34.6}, "mean_polar_shift_of_Ti_along_a_b_c_A": {"r²SCAN+rVV10": [0.009, -0.009, 0.0], "PBEsol": [0.01, -0.01, 0.0], "LDA": [0.005, -0.005, 0.0]}, "polarisation_of_the_ions'_shifts_by_formal_charges_uC_per_cm2": {"r²SCAN+rVV10": 1.8, "PBEsol": 2.1, "LDA": 1.0}, "what_explains_them_in_r²SCAN+rVV10": {"by_element": {"Ti": {"mean_bond_A": 1.948, "shortest_bond_A": 1.859, "coordination": 5.8, "largest_shift_A": 0.15, "mean_PBEsol_born_charge_along_a_b_c_e": [6.36, 6.36, 5.37]}, "In": {"mean_bond_A": 2.104, "shortest_bond_A": 2.062, "coordination": 5.9, "largest_shift_A": 0.02, "mean_PBEsol_born_charge_along_a_b_c_e": [3.92, 3.92, 3.92]}, "W": {"mean_bond_A": 1.896, "shortest_bond_A": 1.86, "coordination": 5.7, "largest_shift_A": 0.0, "mean_PBEsol_born_charge_along_a_b_c_e": [6.32, 6.32, 7.31]}, "O": {"largest_shift_A": 0.17, "mean_PBEsol_born_charge_along_a_b_c_e": [-3.03, -3.03, -2.65]}}, "framework's_bonds": {"ideal": 96, "lost": 0, "new": 0}, "valence_edge": {"over_the_mean_potential_at_the_oxygen_cores_eV": 122.4, "elements'_shares": {"O": 0.96}}, "conduction_edge": {"over_the_mean_potential_at_the_oxygen_cores_eV": 124.91, "elements'_shares": {"Ti": 0.98}}}, "changes": {"from": "anatase TiO₂, stress-free", "1000 over the mean static permittivity": {"r²SCAN+rVV10": 1.4, "PBEsol": 2.7, "LDA": -7.4, "methods_agree_on_the_sign": "no"}, "the permittivity between fields of ±1 MV/cm along the most polarisable axis": {"r²SCAN+rVV10": 21.0, "PBEsol": 21.6, "LDA": 16.4, "methods_agree_on_the_sign": "yes"}, "the gap, in eV": {"r²SCAN+rVV10": -0.04, "PBEsol": -0.01, "LDA": -0.02, "HSE06": -0.03, "dielectric-dependent hybrid": 0.09, "methods_agree_on_the_sign": "no"}}, "r²SCAN+rVV10_structure": {"cell_A": [[7.616, 0.0, 0.006], [0.0, 7.616, 0.006], [0.008, 0.008, 9.765]], "fractional_positions": {"Ti": "0.0020 0.9980 0.0000; 0.0050 0.2504 0.2347; 0.2494 0.9888 0.7541; 0.0016 0.5056 0.0004; 0.2506 0.7494 0.5000; 0.0112 0.7506 0.2459; 0.2494 0.4924 0.7556; 0.4944 0.9984 0.9996; 0.4958 0.2504 0.2345; 0.7496 0.9950 0.7653; 0.4947 0.5053 0.0000; 0.5076 0.7506 0.2444; 0.7496 0.5042 0.7655", "In": "0.2497 0.2500 0.5024; 0.7500 0.7503 0.4976", "W": "0.7497 0.2503 0.5000", "O": "0.9999 0.0011 0.2019; 0.2496 0.2507 0.7247; 0.9842 0.2504 0.4468; 0.2491 0.9994 0.9620; 0.2493 0.9880 0.5560; 0.9980 0.2507 0.0398; 0.2501 0.2503 0.2794; 0.9989 0.0001 0.7981; 0.9997 0.5000 0.2020; 0.2501 0.7493 0.7173; 0.0120 0.7507 0.4440; 0.2491 0.5006 0.9623; 0.2493 0.5123 0.5561; 0.0006 0.7509 0.0380; 0.2507 0.7499 0.2827; 0.9985 0.4994 0.7987; 0.5006 0.0015 0.2013; 0.7497 0.2500 0.7076; 0.5153 0.2504 0.4468; 0.7493 0.0020 0.9602; 0.7496 0.0158 0.5532; 0.5001 0.2507 0.0392; 0.7500 0.2503 0.2924; 0.5000 0.0003 0.7980; 0.5009 0.4996 0.2014; 0.7497 0.7499 0.7206; 0.4877 0.7507 0.4439; 0.7493 0.4999 0.9608; 0.7496 0.4847 0.5532; 0.4994 0.7509 0.0377; 0.7493 0.7504 0.2753; 0.5004 0.4991 0.7986"}}, "notes_on_the_results": {"doubts": ["In r²SCAN+rVV10 and PBEsol a field of 1 MV/cm seems to switch the cell to another polarisation or form, which may even lie slightly lower, so the permittivity between the fields includes that jump, and may not be reversible.", "In r²SCAN+rVV10, PBEsol and the LDA the cell is polar, so its permittivity may be a frozen ferroelectric's, and far from that at room temperature."]}, "run_times": ["a search with the learned potential PET-MAD (48 atoms): 262 s on 16 vCPUs (AMD EPYC).", "a search with the learned potential PET-MAD (48 atoms): 320 s on 32 vCPUs (AMD EPYC).", "PBEsol relaxation in VASP, 4 runs (48 atoms): 578 to 999 s each on 32 vCPUs (AMD EPYC).", "PBEsol forces on displaced atoms in VASP, 6 runs (48 atoms): 2,562 to 4,534 s each on 32 vCPUs (AMD EPYC).", "r²SCAN+rVV10 relaxation in VASP (48 atoms): 1,224 s on 32 vCPUs (AMD EPYC).", "PBEsol permittivity and Born charges by perturbation theory in VASP, 2 runs (48 atoms): 2,549 to 2,603 s each on 32 vCPUs (AMD EPYC, Intel Xeon).", "r²SCAN+rVV10 forces on displaced atoms in VASP, 4 runs (48 atoms): 1,159 to 2,956 s each on 32 vCPUs (AMD EPYC).", "r²SCAN+rVV10 relaxation under constant forces in VASP, 6 runs (48 atoms): 1,088 to 2,246 s each on 32 vCPUs (AMD EPYC, Intel Xeon).", "r²SCAN+rVV10 levels on a fine mesh in VASP (48 atoms): 1,592 s on 32 vCPUs (AMD EPYC).", "PBEsol relaxation under constant forces in VASP, 2 runs (48 atoms): 913 to 1,173 s each on 32 vCPUs (AMD EPYC, Intel Xeon).", "PBEsol levels on a fine mesh in VASP, 2 runs (48 atoms): 637 to 1,065 s each on 32 vCPUs (AMD EPYC, Intel Xeon).", "LDA relaxation in VASP (48 atoms): 906 s on 32 vCPUs (AMD EPYC).", "LDA forces on displaced atoms in VASP, 2 runs (48 atoms): 1,498 to 2,367 s each on 32 vCPUs (AMD EPYC, Intel Xeon).", "LDA permittivity and Born charges by perturbation theory in VASP (48 atoms): 2,135 s on 32 vCPUs (AMD EPYC).", "LDA relaxation under constant forces in VASP, 2 runs (48 atoms): 427 to 877 s each on 32 vCPUs (AMD EPYC, Intel Xeon).", "LDA levels on a fine mesh in VASP (48 atoms): 1,016 s on 32 vCPUs (AMD EPYC).", "HSE06 single point in VASP (48 atoms): 2,126 s on 32 vCPUs (AMD EPYC).", "dielectric-dependent hybrid single point in VASP (48 atoms): 1,253 s on 32 vCPUs (Intel Xeon)."]}